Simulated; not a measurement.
{"formula": "Ba2Bi3", "space_group": "Immm", "property": "surface energy and work function", "of": {"face": "(0 1 1)", "termination": "half a plane of Bi, with Ba at 1.73 Å beneath it as cut"}, "method": {"name": "r²SCAN+rVV10 on a slab", "program": "dft", "known_error": "In our r²SCAN tests, work functions were 0.2 eV too low on average and up to 0.7 (37 faces of 16 crystals), and five elements' mean surface energies within 21% of measurement; compounds' are untested."}, "notes": ["The surface stress is rough: in our test on one face of a metal, it went from 0.8 to 1.9 N/m with the mesh and the thickness.", "The cut leaves half of one plane on each side, and a face that ends in a whole plane can have very different values.", "The cut breaks 13.0 Ba–Bi (3.66 to 3.69 Å) and 6.5 Bi–Bi (3.35 Å) bonds per nm², for the two new faces together.", "The slab is bare and stoichiometric. A learned potential (PET-OMat) chose its cut and starting positions, from which r²SCAN+rVV10 relaxed it. A reconstruction may have been missed, and no other thickness was tried.", "The values leave out spin–orbit coupling."], "caution": "The crystal's structure or ground state is in some doubt; see the notes after the results.", "structure": {"cell": {"a": 4.79, "b": 7.908, "c": 10.165}, "sites": [["Ba", "4i", 0, 0, 0.2766], ["Bi", "2b", 0, 0.5, 0.5], ["Bi", "4g", 0, 0.2955, 0]], "relaxed_in": "r²SCAN+rVV10", "starting_structure": "a measured one from the Crystallography Open Database", "slab": {"atoms": 30, "thickness_A": 18.7, "surface_cell": {"a": 6.87, "b": 9.65, "gamma": 68.5}}}, "values": {"surface_energy_J_per_m2": 0.53, "work_function_eV": 3.44, "tensile_surface_stress_averaged_over_directions_N_per_m": 0.5, "outer_atoms_move_out_from_slab_middle_A": {"Bi": -0.44}}, "ground_state": {"method": "r²SCAN+rVV10", "program": "dft", "energy_above_hull_meV_per_atom": 0, "magnetic_order": "none"}, "notes_on_the_results": {"notes": ["Another cut of this face gives 0.48 J/m².", "The remaining notes are on the crystal's structure and ground state.", "Learned potentials relaxed some other structures of this formula and put them higher, and DFT didn't calculate them, so one may still be lower."]}, "run_times": {"this_property": ["The learned potential PET-OMat, first guess at the structure, which DFT may not use (5 atoms): 11 s on 4 vCPUs (AMD EPYC).", "The learned potential PET-OMat, screening and relaxations of candidate slabs, 4 runs (at most 112 atoms): from 25 s (1 face) to 2.4 min (12 faces) on 16 vCPUs (AMD EPYC), summing to 4.3 min.", "r²SCAN+rVV10 relaxation in a fixed cell, 5 runs (cell with vacuum): from 21 s (15 atoms, 40 k-points, 4 steps) to 2.2 min (40 atoms, 18 k-points, 8 steps) on 16 vCPUs (AMD EPYC), summing to 5.8 min.", "r²SCAN+rVV10 single point, 10 runs: from 12 s (5 atoms, 960 k-points) to 1.7 min (40 atoms, 40 k-points, cell with vacuum) on 16 vCPUs (AMD EPYC), summing to 6.7 min.", "Together these used 4.5 vCPU-hours.", "These runs were for 5 cuts of its faces together."]}}